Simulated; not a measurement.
{"formula": "Ag2CuPTe4", "space_group": "I-4", "property": "Seebeck coefficient against doping and temperature", "of": {"carriers": "holes"}, "method": {"name": "Boltzmann equation at a constant relaxation time, on r²SCAN's bands with spin–orbit coupling and without rVV10", "program": "The DFT code and BoltzTraP2 26.3.1", "known_error": "In our tests on six undoped semimetals at 300 K, it had the wrong sign in four, and missed the measured coefficients by 9 to 177 μV/K. In later tests with the DFT code on ScAs and WSi₂, whose bands overlap by over 1 eV, it had the right signs, and missed their small coefficients by up to 7 μV/K. In our tests on 18 doped crystals with gaps under 1 eV in r²SCAN, it missed 76 measured coefficients by 24 μV/K in the median, and nine in ten by under 100."}, "notes": ["BoltzTraP2 interpolated the bands from 451 k-points that symmetry leaves distinct, and misses further points near the edges by about 2 meV.", "Each mass is that of one parabolic band with as many holes and the same conductivity or Seebeck coefficient. Those are of the holes alone, and count the undoped crystal's own among them.", "The values without an axis are for grains of all orientations side by side.", "While one sign of carrier conducts, the coefficient depends on how the relaxation time changes with energy, and not on its length. The second set of values has scattering in proportion to the density of states, which in doped crystals missed measurements by more, nearly always falling short, and sometimes had the wrong sign. Among undoped semimetals it had the measured sign in CoSi, NbP, NbAs, TaAs and ScAs, but on r²SCAN's bands not in Fe₂VAl.", "Doping only moves the Fermi level in the static crystal's bands, which is crude at 10²¹ per cm³. Phonon drag and polarons are left out, and whether the crystal can be so doped or so heated isn't calculated.", "The remaining notes are on the crystal's structure and ground state.", "r²SCAN+rVV10 puts Cu's and Ag's filled d levels too high, so such a compound's gap is typically 0.6 to 1.1 eV too narrow, and can close."], "caution": "Some of these results are doubtful; see the notes after them.", "values": {"net_doping_per_cm3": [1e+18, 1e+19, 1e+20, 1e+21], "seebeck_coefficient_microvolt_per_K": {"300 K": [3, 38, 79, 40], "600 K": [14, 31, 117, 75], "900 K": [30, 38, 103, 102]}, "seebeck_coefficient_with_scattering_by_density_of_states_microvolt_per_K": {"300 K": [12, 24, 28, -11], "600 K": [17, 21, 38, -12], "900 K": [23, 24, 32, -4]}, "seebeck_coefficient_by_axis_microvolt_per_K": {"a": {"300 K": [-6, 31, 78, 40], "600 K": [-2, 16, 112, 76], "900 K": [7, 15, 88, 103]}, "c": {"300 K": [24, 54, 80, 38], "600 K": [53, 67, 127, 72], "900 K": [87, 93, 135, 100]}}, "conductivity_over_relaxation_time_1e18_per_ohm_m_s": {"300 K": [2.1, 2.2, 6.8, 44], "600 K": [4.4, 4.4, 7.1, 41], "900 K": [7.6, 7.7, 9.1, 37]}, "conductivity_over_relaxation_time_by_axis_1e18_per_ohm_m_s": {"a": {"300 K": [2.2, 2.2, 6.8, 43], "600 K": [4.6, 4.7, 7.2, 41], "900 K": [8.2, 8.2, 9.4, 37]}, "c": {"300 K": [1.9, 2.1, 6.7, 45], "600 K": [3.9, 4.0, 7.0, 42], "900 K": [6.5, 6.6, 8.6, 37]}}, "undoped_seebeck_coefficient_microvolt_per_K": {"300 K": -1, "600 K": 12, "900 K": 29}, "undoped_seebeck_coefficient_with_scattering_by_density_of_states_microvolt_per_K": {"300 K": 10, "600 K": 16, "900 K": 23}, "undoped_seebeck_coefficient_by_axis_microvolt_per_K": {"a": {"300 K": -11, "600 K": -4, "900 K": 6}, "c": {"300 K": 20, "600 K": 51, "900 K": 87}}, "undoped_conductivity_over_relaxation_time_1e18_per_ohm_m_s": {"300 K": 2.1, "600 K": 4.4, "900 K": 7.6}, "undoped_conductivity_over_relaxation_time_by_axis_1e18_per_ohm_m_s": {"a": {"300 K": 2.2, "600 K": 4.6, "900 K": 8.2}, "c": {"300 K": 1.9, "600 K": 3.9, "900 K": 6.5}}, "undoped_carriers_of_each_sign_per_cm3": {"300 K": 1.2e+19, "600 K": 3.4e+19, "900 K": 7.7e+19}, "fermi_level_below_the_valence_band_top_eV": {"300 K": [0.05, 0.06, 0.16, 0.42], "600 K": [0.05, 0.06, 0.14, 0.4], "900 K": [0.06, 0.06, 0.12, 0.36]}, "conductivity_mass_in_electron_masses": {"300 K": [0.31, 0.33, 0.42, 0.64], "600 K": [0.41, 0.41, 0.45, 0.69], "900 K": [0.5, 0.51, 0.53, 0.77]}, "seebeck_mass_in_electron_masses": {"300 K": [0.4, 0.42, 0.61, 1.3], "600 K": [0.58, 0.59, 0.69, 1.3], "900 K": [0.78, 0.78, 0.84, 1.3]}, "highest_power_factor_over_relaxation_time_1e10_W_per_m_K2_s": {"300 K": 6.8, "600 K": 23, "900 K": 39}, "doping_at_that_power_factor_per_cm3": {"300 K": 1e+21, "600 K": 1e+21, "900 K": 1e+21}, "seebeck_coefficient_at_that_power_factor_microvolt_per_K": {"300 K": 40, "600 K": 75, "900 K": 102}, "with_a_coefficient_of_at_least_100_microvolt_per_K": {"highest_power_factor_over_relaxation_time_1e10_W_per_m_K2_s": {"600 K": 18}, "doping_at_that_power_factor_per_cm3": {"600 K": 3e+20}, "seebeck_coefficient_at_that_power_factor_microvolt_per_K": {"600 K": 100}}, "overlap_of_these_bands_eV": 0.07}, "structure": {"cell": {"a": 6.273, "c": 11.466}, "sites": [["Ag", "2a", 0, 0, 0], ["Ag", "2c", 0, 0.5, 0.25], ["Cu", "2b", 0, 0, 0.5], ["P", "2d", 0, 0.5, 0.75], ["Te", "8g", 0.2169, 0.2558, 0.6222]], "relaxed_in": "r²SCAN+rVV10", "starting_structure": "a calculated one from the Alexandria database"}, "ground_state": {"method": "r²SCAN+rVV10", "program": "dft", "energy_above_hull_meV_per_atom": 88, "magnetic_order": "none"}, "notes_on_the_results": {"notes": ["The undoped crystal's own electrons and holes change the coefficient by 10 μV/K or more up to 10¹⁹ per cm³ at 300 K, up to 10²⁰ at 600 K and up to 10²⁰ at 900 K, and the second set's often at heavier doping and lower temperature too. Those values hang on the overlap, and on giving electrons and holes the same relaxation time. r²SCAN can close a real gap. HSE06 gives these bands a gap of 0.37 eV.", "The bands have an overlap of 0.07 eV, against a gap or overlap of under 0.05 eV without spin–orbit coupling. A narrow gap or an overlap can change much with the method, and these results with it.", "Within 0.3 eV of their top, the valence bands have maxima at a point near k = (0.03, 0, 0) (4 valleys, in one spin–orbit branch). Here k is in the reciprocal axes of the conventional cell. Valleys with a barrier of under 15 meV between them count as one. Where the coupling parts the spins, a valley that is named for a point may lie beside it.", "If the real crystal has a gap, even HSE06 may leave it too narrow or closed, since the structure was relaxed without one, which can move the bonds that set it.", "The undoped values hang on the overlap, and the coefficient above all on the assumption that electrons and holes have the same relaxation time. At 300 K the two sets disagree even in its sign, so the bands alone don't settle it.", "The highest power factor is sought among the dopings of 10¹⁷ to 10²¹ per cm³ that give the coefficient the carriers' own sign, and leave the Fermi level within 0.5 eV of the overlap. At 300, 600 and 900 K it is still rising at one of those limits. At 300 and 600 K its coefficient is under 100 μV/K in size, so the carriers' own conduction of heat would leave a poor thermoelectric."]}, "run_times": {"this_property": ["r²SCAN single point (8 atoms, 36 k-points): 11 s on 4 vCPUs (Intel Xeon Platinum 8259CL).", "r²SCAN single point (8 atoms, 432 k-points): 28 s on 4 vCPUs (AMD EPYC).", "r²SCAN single point with band energies, 2 runs (8 atoms, 200 k-points): 17 s (bands at 162 k-points) and 28 s (bands at 476 k-points) on 16 vCPUs (AMD EPYC).", "r²SCAN single point with band energies (8 atoms, 200 k-points, bands at 8 k-points): 16 s on 4 vCPUs (AMD EPYC).", "r²SCAN+SOC single point with band energies, 4 runs (8 atoms, 245 k-points): from 22 s (bands at 34 k-points) to 64 s (bands at 184 k-points) on 16 vCPUs (AMD EPYC), summing to 3.2 min.", "BoltzTraP2, band interpolation and Boltzmann transport (8 atoms, 12 bands, 451 irreducible k-points): 18 s on 4 vCPUs (AMD EPYC).", "BoltzTraP2, band interpolation and search for valleys (8 atoms, 12 bands, 451 irreducible k-points): 13 s on 4 vCPUs (AMD EPYC).", "Together these used 69 vCPU-minutes."]}}